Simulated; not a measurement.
{"material": "P6₃/mmc Ho(0001) on P4/mmm CuAu(101)", "family": "joints between two conductors", "design": {"substrate": "CuAu", "film": "Ho", "fit": 1}, "method": "One abrupt interface between two stoichiometric slabs in vacuum, at 0 K, with the film strained to the substrate. Indices are on the axes of each space group's standard setting. Each crystal was relaxed beforehand in r²SCAN+rVV10 in VASP. The learned potential PET-MAD ranked its faces and endings, and with D3 chose the arrangement, and but for magnetic metals and some other magnets set the film's thinning and inner displacements and each slab's far face, which DFT holds as they are. r²SCAN+rVV10 in our DFT code (PAW, 480 eV, dipole correction) relaxed up to 6 Å on each side of the interface, and the same atoms of each slab alone, for up to three pairs of endings. The values are those of the pair with the highest work of separation less the cost of its two cuts, which is the potential's less what the bare slabs gain in DFT.", "check_against_measurements": {"summary": "The works were compared with published values for 30 pairs. The 6 pairs of solid elements, whose values rest on estimated surface energies, were 0.27 J/m² off (root mean square), but the 24 of a metal on a carbide, nitride or boride, mostly measured as liquid drops and then raised by 28% (the median by which the solid metals' calculated surface energies exceed their liquids' measured surface tensions), were 1.3 J/m² too high on average, and their differences hardly beat predicting none (1.15 against 1.26 J/m²). The work functions of 41 faces, nearly all of elements, were 0.31 eV off, and 0.11 eV too low on average. Works between other compounds, and the distance, are unchecked. About a fifth of the library was added after this comparison: most of its magnets, ordered alloys and semimetals, every crystal of over 24 atoms, and those with Pr, Nd or a noble gas.", "properties": {"work of separation": {"bar": "missed, with an error in a change of 1.18 J/m², against a bar of 0.45 and 1.44 for predicting no change", "least_change_taken_as_resolved": "1.45 J/m²"}, "contact potential": {"bar": "missed, with an error in a change of 0.41 eV, against a bar of 0.30 and 0.82 for predicting no change", "least_change_taken_as_resolved": "0.45 eV"}}}, "warnings": ["The 4f electrons of Ho are held in the core, as for a trivalent atom, by pslibrary's PAW files with an added f projector that was set by agreement with VASP.", "Nothing tests how far the two crystals would react in time, or whether this interface could be grown. Other faces, endings or oxygen contents can give very different values."], "caution": "Some of these results are doubtful; see the notes after them.", "substrate": {"formula": "CuAu", "space_group": "P4/mmm", "face": "(101)", "cells_in_the_ending": 1, "outer_planes_before_relaxing": "CuAu, CuAu at 2.2 Å", "on_the_relaxed_bare_face": "each element's outermost atom lies at a depth of 0.0 Å for Au and 0.1 Å for Cu", "bare_work_function_eV": 5.04}, "film": {"formula": "Ho", "space_group": "P6_3/mmc", "face": "(0001)", "cells_in_the_ending": 1, "outer_planes_before_relaxing": "Ho, Ho at 2.8 Å", "note": "The lattice lengths are the unstrained crystal's, and the bare levels the strained film's.", "bare_work_function_eV": 3.34}, "fit": "8 cells of Ho(0001) on 7 of CuAu(101), with [14-50] along [2-1-2], in 91.0 Å² and 124 atoms; the film is strained by +3.0% and −1.3% in the plane and −0.6% along its normal", "values": {"work_of_separation_J_per_m2": 3.26, "shortest_distance_across_A": 2.73, "contact_potential_eV": -1.7}, "standard_errors": {}, "definitions": {"work_of_separation_J_per_m2": "The energy to part the interface into two relaxed slabs, with the film still strained.", "shortest_distance_across_A": "The shortest distance between an atom of the substrate and one of the film.", "contact_potential_eV": "The film's work function less the substrate's, on the bare faces that join."}, "search": ["the learned potential PET-MAD, with D3's dispersion, relaxed 32 placings, and has a work of separation of 3.17 J/m² for this one", "CuAu ends, before relaxing and in one cell of its face, in CuAu, CuAu at 2.2 Å", "Ho ends, before relaxing and in one cell of its face, in Ho, Ho at 2.8 Å", "CuAu's (101) is (111) on the fcc-like axes that are often used for it", "the potential has no spin, and was given Y in place of Ho"], "other_endings": [], "bonding": "shortest distance across 2.73 Å (Ho–Cu, the film's atom first); contacts within 1.17 times their covalent radii and 0.7 Å of both atoms' shortest: Ho–Cu 11.0 per nm² at 2.73–3.41 Å, Ho–Au 17.6 per nm² at 2.74–3.42 Å", "structure": {"cell_A": [[2.898, 8.976, 0.0], [-8.694, 4.488, 0.0], [0.0, 0.0, 38.4]], "symbols": "Cu Au Cu Au Cu Au Cu Au Cu Au Cu Au Cu Au Cu Au Cu Au Cu Au Cu Au Cu Au Cu Au Cu Au Cu Au Cu Au Cu Au Cu Au Cu Au Cu Au Cu Au Cu Au Cu Au Cu Au Cu Au Cu Au Cu Au Cu Au Cu Au Cu Au Cu Au Cu Au Cu Au Cu Au Cu Au Cu Au Cu Au Cu Au Cu Au Cu Au Cu Au Cu Au Ho Ho Ho Ho Ho Ho Ho Ho Ho Ho Ho Ho Ho Ho Ho Ho Ho Ho Ho Ho Ho Ho Ho Ho Ho Ho Ho Ho Ho Ho Ho Ho Ho Ho Ho Ho Ho Ho Ho Ho", "substrate_atoms": 84, "positions_from_the_learned_potential_A": [[-5.8, 8.42, 6.83], [-4.35, 6.15, 6.74], [-5.8, 5.9, 8.97], [-4.35, 8.14, 9.03], [-5.8, 7.85, 11.2], [-4.35, 5.61, 11.2], [-5.81, 5.21, 13.41], [-4.39, 7.47, 13.38], [-5.84, 7.09, 15.64], [-4.31, 4.8, 15.55], [-5.67, 4.35, 17.79], [-4.24, 6.61, 17.7], [-5.8, 12.91, 6.83], [-4.35, 10.64, 6.74], [-5.8, 10.39, 8.97], [-4.35, 12.63, 9.03], [-5.8, 12.34, 11.2], [-4.35, 10.09, 11.2], [-5.86, 9.72, 13.38], [-4.35, 11.95, 13.44], [-5.82, 11.62, 15.75], [-4.44, 9.4, 15.52], [-5.79, 8.77, 17.82], [-4.43, 11.06, 18.11], [-2.9, 8.42, 6.83], [-1.45, 6.15, 6.74], [-2.9, 5.9, 8.97], [-1.45, 8.14, 9.03], [-2.9, 7.85, 11.2], [-1.45, 5.61, 11.2], [-2.89, 5.24, 13.39], [-1.42, 7.49, 13.37], [-2.9, 7.12, 15.47], [-1.39, 4.88, 15.58], [-2.75, 4.43, 17.77], [-1.48, 6.82, 17.71], [-5.8, 3.94, 6.83], [-1.45, 10.64, 6.74], [-2.9, 10.39, 8.97], [-4.35, 3.65, 9.03], [-5.8, 3.36, 11.2], [-1.45, 10.09, 11.2], [-2.93, 9.7, 13.36], [-4.34, 2.96, 13.42], [-2.96, 11.58, 15.69], [-1.46, 9.41, 15.49], [-3.0, 8.9, 17.57], [-1.49, 11.14, 17.92], [-0.0, 3.94, 6.83], [-7.25, 6.15, 6.74], [-0.0, 1.41, 8.97], [-7.24, 8.14, 9.03], [-0.0, 3.36, 11.2], [-7.24, 5.61, 11.2], [0.02, 0.75, 13.42], [-7.27, 7.47, 13.44], [0.04, 2.63, 15.81], [-7.23, 4.86, 15.65], [-5.79, 13.37, 17.85], [-7.09, 6.51, 18.14], [-0.0, 8.42, 6.83], [1.45, 6.15, 6.74], [-0.0, 5.9, 8.97], [1.45, 8.14, 9.03], [-0.0, 7.85, 11.2], [1.45, 5.61, 11.2], [0.03, 5.25, 13.4], [1.48, 7.5, 13.42], [0.05, 7.15, 15.59], [1.43, 4.89, 15.69], [0.04, 4.41, 17.95], [1.32, 6.79, 18.06], [-2.9, 3.94, 6.83], [-1.45, 1.67, 6.74], [-0.0, 10.39, 8.97], [-1.45, 3.65, 9.03], [-2.9, 3.36, 11.2], [-1.45, 1.12, 11.2], [0.05, 9.73, 13.39], [-1.43, 2.99, 13.44], [-2.84, 2.62, 15.71], [1.49, 9.4, 15.63], [-0.1, 9.0, 17.7], [-1.44, 2.17, 18.14], [-3.33, 3.36, 31.66], [-1.36, 4.09, 28.92], [-3.33, 3.37, 26.06], [-1.4, 4.11, 23.24], [-3.32, 3.37, 20.33], [0.29, 2.8, 31.66], [-6.44, 8.02, 28.92], [0.29, 2.81, 26.06], [-6.45, 8.03, 23.25], [0.23, 2.84, 20.48], [-2.61, 9.53, 31.66], [-0.64, 10.26, 28.92], [-2.61, 9.54, 26.06], [-0.64, 10.26, 23.16], [-2.59, 9.55, 20.23], [1.01, 8.97, 31.66], [0.09, 0.72, 28.92], [1.02, 8.98, 26.06], [0.06, 0.72, 23.21], [1.05, 8.95, 20.25], [-6.96, 3.92, 31.66], [-4.99, 4.65, 28.92], [-6.95, 3.93, 26.06], [-5.0, 4.66, 23.19], [-6.98, 4.0, 20.29], [-1.16, 6.17, 31.66], [0.81, 6.9, 28.92], [-1.16, 6.18, 26.06], [0.82, 6.9, 23.2], [-1.1, 6.11, 20.37], [-6.23, 10.09, 31.66], [-4.26, 10.82, 28.92], [-6.23, 10.1, 26.06], [-4.24, 10.84, 23.18], [-6.19, 10.07, 20.38], [-4.78, 6.73, 31.66], [-2.81, 7.46, 28.92], [-4.78, 6.74, 26.06], [-2.82, 7.48, 23.18], [-4.87, 6.75, 20.4]], "relaxed_positions_A": [[-5.8, 8.42, 6.83], [-4.35, 6.15, 6.74], [-5.8, 5.9, 8.97], [-4.35, 8.14, 9.03], [-5.8, 7.85, 11.2], [-4.35, 5.61, 11.2], [-5.82, 5.16, 13.38], [-4.39, 7.41, 13.4], [-5.83, 7.11, 15.66], [-4.33, 4.84, 15.53], [-5.67, 4.35, 17.77], [-4.24, 6.61, 17.73], [-5.8, 12.91, 6.83], [-4.35, 10.64, 6.74], [-5.8, 10.39, 8.97], [-4.35, 12.63, 9.03], [-5.8, 12.34, 11.2], [-4.35, 10.09, 11.2], [-5.85, 9.65, 13.36], [-4.36, 11.89, 13.47], [-5.83, 11.65, 15.78], [-4.44, 9.42, 15.5], [-5.82, 8.76, 17.79], [-4.46, 11.02, 18.09], [-2.9, 8.42, 6.83], [-1.45, 6.15, 6.74], [-2.9, 5.9, 8.97], [-1.45, 8.14, 9.03], [-2.9, 7.85, 11.2], [-1.45, 5.61, 11.2], [-2.88, 5.18, 13.37], [-1.42, 7.44, 13.39], [-2.91, 7.14, 15.49], [-1.4, 4.89, 15.57], [-2.79, 4.44, 17.74], [-1.48, 6.82, 17.71], [-5.8, 3.94, 6.83], [-1.45, 10.64, 6.74], [-2.9, 10.39, 8.97], [-4.35, 3.65, 9.03], [-5.8, 3.36, 11.2], [-1.45, 10.09, 11.2], [-2.93, 9.64, 13.34], [-4.35, 2.91, 13.46], [-2.97, 11.61, 15.74], [-1.47, 9.43, 15.47], [-3.01, 8.88, 17.55], [-1.53, 11.11, 17.93], [-0.0, 3.94, 6.83], [-7.25, 6.15, 6.74], [-0.0, 1.41, 8.97], [-7.24, 8.14, 9.03], [0.0, 3.36, 11.2], [-7.24, 5.61, 11.2], [0.02, 0.68, 13.39], [-7.27, 7.41, 13.46], [0.03, 2.65, 15.82], [-7.24, 4.89, 15.63], [-5.82, 13.38, 17.83], [-7.12, 6.5, 18.11], [-0.0, 8.42, 6.83], [1.45, 6.15, 6.74], [-0.0, 5.9, 8.97], [1.45, 8.14, 9.03], [0.0, 7.85, 11.2], [1.45, 5.61, 11.2], [0.03, 5.19, 13.38], [1.48, 7.44, 13.43], [0.05, 7.18, 15.6], [1.43, 4.91, 15.66], [0.03, 4.42, 17.91], [1.32, 6.77, 18.04], [-2.9, 3.94, 6.83], [-1.45, 1.67, 6.74], [-0.0, 10.39, 8.97], [-1.45, 3.65, 9.03], [-2.9, 3.36, 11.2], [-1.45, 1.12, 11.2], [0.04, 9.67, 13.37], [-1.43, 2.94, 13.47], [-2.86, 2.64, 15.72], [1.48, 9.43, 15.59], [-0.1, 8.99, 17.66], [-1.48, 2.2, 18.12], [-3.36, 3.35, 31.43], [-1.39, 4.07, 28.69], [-3.36, 3.35, 25.83], [-1.41, 4.08, 23.13], [-3.37, 3.37, 20.28], [0.26, 2.79, 31.43], [-6.46, 8.0, 28.69], [0.26, 2.79, 25.83], [-6.46, 8.0, 23.14], [0.2, 2.82, 20.42], [-2.64, 9.52, 31.43], [-0.67, 10.24, 28.69], [-2.63, 9.52, 25.83], [-0.64, 10.21, 23.05], [-2.61, 9.5, 20.17], [0.99, 8.96, 31.43], [0.06, 0.71, 28.69], [0.99, 8.96, 25.83], [0.07, 0.67, 23.09], [1.03, 8.95, 20.19], [-6.98, 3.91, 31.43], [-5.01, 4.63, 28.69], [-6.98, 3.91, 25.83], [-5.02, 4.62, 23.08], [-7.03, 3.97, 20.23], [-1.19, 6.15, 31.43], [0.78, 6.88, 28.69], [-1.18, 6.16, 25.83], [0.81, 6.85, 23.1], [-1.13, 6.08, 20.33], [-6.26, 10.08, 31.43], [-4.29, 10.81, 28.69], [-6.26, 10.09, 25.83], [-4.24, 10.78, 23.08], [-6.23, 10.04, 20.34], [-4.81, 6.71, 31.43], [-2.84, 7.44, 28.69], [-4.81, 6.72, 25.83], [-2.83, 7.43, 23.06], [-4.94, 6.71, 20.37]], "largest_force_eV_per_A": 0.027}, "notes_on_the_results": {"known_limit": "Where our DFT code holds a lanthanide's 4f shell in the core, it uses pslibrary's PAW files with an added f projector. That projector was set by agreement with VASP, so a repeat in VASP isn't wholly independent. ", "warnings": ["The calculated cell of CuAu differs in shape from its measured one by over 5%, so the fit and the strains may not be the real crystal's."]}, "run_times": ["structure search with the learned potential PET-MAD and D3 (124 atoms): 161 s on 16 vCPUs (AMD EPYC).", "r²SCAN+rVV10 relaxation of a slab in our DFT code, 3 runs (40 to 124 atoms): 44 to 457 s each on 16 vCPUs (AMD EPYC, Intel Xeon).", "r²SCAN+rVV10 single point of a slab in our DFT code, 3 runs (40 to 124 atoms): 16 to 1,355 s each on 16 vCPUs (AMD EPYC, Intel Xeon)."]}